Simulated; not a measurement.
{"series": "Wet etching of GeCl₂(OH)–OGeH₃, with 3 further water molecules", "what_changes": "the etchant", "about": "These values are gathered from the members' own records, and the series may have further members that aren't given here. A pair of members is compared in the methods that have both. The methods disagree on it if two put it in opposite orders, each by more than any stated margin, and it's otherwise too close to tell if one is within that margin. Signs are counted likewise. A percentage is null where the mean size is within the margin. Agreement between methods doesn't show that they're right.", "quantities": [{"quantity": "the free-energy barrier at 25 °C, in kJ/mol, as the largest rise from the separate reactants, their complex or an intermediate", "methods_and_checks": ["Each cluster is a free molecule, whose name gives the bond that breaks after a dash, or as atoms 1 and 2 of its SMILES, and one step's rate isn't a film's etch rate. The functionals' values are def2-TZVPD single points by PySCF 2.15.1, in SMD water unless another continuum is named, on B3LYP-D4's structures, which a learned potential proposed, and with B3LYP-D4's vibrations. Any CCSD(T) is Psi4 1.11's DLPNO, with MP2's correction to the basis limit and ωB97M-V's solvation. The separate reactants are the cluster alone, and the etchant with its waters, each at 1 mol/L but for water, which is pure. Every method's barrier is along the path whose top is the lowest found by ωB97M-V, though it may start from a minimum beside that path, and every method's highest free energy is on that same path, which needn't be the lowest by the other methods. These calculations missed their check against measurements. ωB97M-V's barriers are 13 kJ/mol (17%) off on average for molecules in water, and order 49 of 53 clearly different pairs rightly, but its differences are about as far off as the measured ones are large. Against films' etch rates it's 27 kJ/mol (30%) off for Si, Ge and their compounds, and 44 (54%) too low for metals' oxides. It orders only 24 of 35 clear pairs of films rightly, and wrongly makes nitride faster than silica in dilute HF, and Ge slower than Si in H₂O₂.", {"for": ["OH⁻", "H₃O⁺ (hydrolysis)"], "about": "Water's own path also runs in such a bath, so a barrier above water's doesn't mean that this etchant slows the step."}, {"for": ["HF with H₃O⁺", "HCl"], "about": "The etchant's parts start together, and the cost of bringing them together from a dilute bath is left out."}], "members": [{"member": "water", "note": "Associative.", "ωB97M-V": 29.4, "PBE0-D3(BJ)": 32.3, "r²SCAN-D4": 27.7, "LC-ωPBE-D3(BJ)": 33.6, "ωB97M-V in C-PCM": 29.4}, {"member": "OH⁻", "note": "Associative.", "ωB97M-V": 57.5, "PBE0-D3(BJ)": 55.3, "r²SCAN-D4": 40.2, "LC-ωPBE-D3(BJ)": 58.5, "ωB97M-V in C-PCM": 53.0}, {"member": "H₃O⁺ (hydrolysis)", "note": "Associative.", "ωB97M-V": 57.9, "PBE0-D3(BJ)": 58.3, "r²SCAN-D4": 55.0, "LC-ωPBE-D3(BJ)": 62.5, "ωB97M-V in C-PCM": 63.8}, {"member": "HF", "note": "Associative. Its record lists a doubt.", "ωB97M-V": 40.9, "PBE0-D3(BJ)": 41.6, "r²SCAN-D4": 38.4, "LC-ωPBE-D3(BJ)": 42.5, "ωB97M-V in C-PCM": 36.0}, {"member": "F⁻", "note": "Associative.", "ωB97M-V": 39.9, "PBE0-D3(BJ)": 37.5, "r²SCAN-D4": 25.2, "LC-ωPBE-D3(BJ)": 43.9, "ωB97M-V in C-PCM": 41.1}, {"member": "HF₂⁻", "note": "Associative.", "ωB97M-V": 42.7, "PBE0-D3(BJ)": 46.8, "r²SCAN-D4": 37.1, "LC-ωPBE-D3(BJ)": 51.0, "ωB97M-V in C-PCM": 33.9}, {"member": "HF with H₃O⁺", "note": "Associative. Its zero leaves out the coming together of HF and H₃O⁺ from a dilute bath, whose free energy is +21 kJ/mol by ωB97M-V at 1 mol/L, from three waters round each.", "ωB97M-V": 39.9, "PBE0-D3(BJ)": 45.2, "r²SCAN-D4": 39.9, "LC-ωPBE-D3(BJ)": 47.0, "ωB97M-V in C-PCM": 61.6}, {"member": "HCl", "note": "Associative. Its zero leaves out the coming together of Cl⁻ and H₃O⁺ from a dilute bath, whose free energy is +22 kJ/mol by ωB97M-V at 1 mol/L, from three waters round each.", "ωB97M-V": 38.2, "PBE0-D3(BJ)": 44.6, "r²SCAN-D4": 46.7, "LC-ωPBE-D3(BJ)": 44.1, "ωB97M-V in C-PCM": 34.0}, {"member": "H₂O₂, keeping its O–O bond", "note": "Associative.", "ωB97M-V": 55.2, "PBE0-D3(BJ)": 56.5, "r²SCAN-D4": 48.7, "LC-ωPBE-D3(BJ)": 62.2, "ωB97M-V in C-PCM": 51.3}], "agreement": {"margin": 4.0, "all methods": {"on_each_member's_sign": {"agree": 9, "disagree": 0}, "on_each_pair's_order": {"agree": 15, "disagree": 8, "too_close_to_tell": 13}}, "PBE0-D3(BJ) against ωB97M-V": {"on_each_member's_sign": {"agree": 9, "disagree": 0}, "on_each_pair's_order": {"agree": 23, "disagree": 0, "too_close_to_tell": 13}, "mean_difference": 1.83, "mean_absolute_difference_as_percent_of_the_mean_size": 6.4, "mean_absolute_difference_in_changes_between_members_as_percent_of_their_mean_size": 32.8}, "r²SCAN-D4 against ωB97M-V": {"on_each_member's_sign": {"agree": 9, "disagree": 0}, "on_each_pair's_order": {"agree": 17, "disagree": 2, "too_close_to_tell": 17}, "mean_difference": -4.74, "mean_absolute_difference_as_percent_of_the_mean_size": 14.9, "mean_absolute_difference_in_changes_between_members_as_percent_of_their_mean_size": 77.9}, "LC-ωPBE-D3(BJ) against ωB97M-V": {"on_each_member's_sign": {"agree": 9, "disagree": 0}, "on_each_pair's_order": {"agree": 24, "disagree": 0, "too_close_to_tell": 12}, "mean_difference": 4.86, "mean_absolute_difference_as_percent_of_the_mean_size": 10.9, "mean_absolute_difference_in_changes_between_members_as_percent_of_their_mean_size": 26.0}, "ωB97M-V in C-PCM against ωB97M-V": {"on_each_member's_sign": {"agree": 9, "disagree": 0}, "on_each_pair's_order": {"agree": 20, "disagree": 2, "too_close_to_tell": 14}, "mean_difference": 0.278, "mean_absolute_difference_as_percent_of_the_mean_size": 13.7, "mean_absolute_difference_in_changes_between_members_as_percent_of_their_mean_size": 82.8}}}, {"quantity": "the path's highest free energy above the separate reactants at 25 °C, in kJ/mol", "methods_and_checks": ["Each cluster is a free molecule, whose name gives the bond that breaks after a dash, or as atoms 1 and 2 of its SMILES, and one step's rate isn't a film's etch rate. The functionals' values are def2-TZVPD single points by PySCF 2.15.1, in SMD water unless another continuum is named, on B3LYP-D4's structures, which a learned potential proposed, and with B3LYP-D4's vibrations. Any CCSD(T) is Psi4 1.11's DLPNO, with MP2's correction to the basis limit and ωB97M-V's solvation. The separate reactants are the cluster alone, and the etchant with its waters, each at 1 mol/L but for water, which is pure. Every method's barrier is along the path whose top is the lowest found by ωB97M-V, though it may start from a minimum beside that path, and every method's highest free energy is on that same path, which needn't be the lowest by the other methods. These calculations missed their check against measurements. ωB97M-V's barriers are 13 kJ/mol (17%) off on average for molecules in water, and order 49 of 53 clearly different pairs rightly, but its differences are about as far off as the measured ones are large. Against films' etch rates it's 27 kJ/mol (30%) off for Si, Ge and their compounds, and 44 (54%) too low for metals' oxides. It orders only 24 of 35 clear pairs of films rightly, and wrongly makes nitride faster than silica in dilute HF, and Ge slower than Si in H₂O₂.", {"for": ["OH⁻", "H₃O⁺ (hydrolysis)"], "about": "Water's own path also runs in such a bath, so a barrier above water's doesn't mean that this etchant slows the step."}, {"for": ["HF with H₃O⁺", "HCl"], "about": "The etchant's parts start together, and the cost of bringing them together from a dilute bath is left out."}], "members": [{"member": "water", "ωB97M-V": 29.4, "PBE0-D3(BJ)": 32.3, "r²SCAN-D4": 27.7, "LC-ωPBE-D3(BJ)": 33.6, "ωB97M-V in C-PCM": 29.4}, {"member": "OH⁻", "ωB97M-V": 15.0, "PBE0-D3(BJ)": 15.7, "r²SCAN-D4": 4.0, "LC-ωPBE-D3(BJ)": 22.8, "ωB97M-V in C-PCM": -1.7}, {"member": "H₃O⁺ (hydrolysis)", "ωB97M-V": 57.9, "PBE0-D3(BJ)": 58.3, "r²SCAN-D4": 55.0, "LC-ωPBE-D3(BJ)": 62.5, "ωB97M-V in C-PCM": 63.8}, {"member": "HF", "ωB97M-V": 40.9, "PBE0-D3(BJ)": 41.6, "r²SCAN-D4": 38.4, "LC-ωPBE-D3(BJ)": 42.5, "ωB97M-V in C-PCM": 36.0}, {"member": "F⁻", "ωB97M-V": 31.6, "PBE0-D3(BJ)": 36.7, "r²SCAN-D4": 23.4, "LC-ωPBE-D3(BJ)": 43.9, "ωB97M-V in C-PCM": 21.9}, {"member": "HF₂⁻", "ωB97M-V": 42.7, "PBE0-D3(BJ)": 46.8, "r²SCAN-D4": 37.1, "LC-ωPBE-D3(BJ)": 51.0, "ωB97M-V in C-PCM": 33.9}, {"member": "HF with H₃O⁺", "ωB97M-V": 39.9, "PBE0-D3(BJ)": 45.2, "r²SCAN-D4": 39.9, "LC-ωPBE-D3(BJ)": 47.0, "ωB97M-V in C-PCM": 61.6}, {"member": "HCl", "ωB97M-V": 38.2, "PBE0-D3(BJ)": 44.6, "r²SCAN-D4": 46.7, "LC-ωPBE-D3(BJ)": 44.1, "ωB97M-V in C-PCM": 34.0}, {"member": "H₂O₂, keeping its O–O bond", "ωB97M-V": 55.2, "PBE0-D3(BJ)": 56.5, "r²SCAN-D4": 48.7, "LC-ωPBE-D3(BJ)": 62.2, "ωB97M-V in C-PCM": 51.3}], "agreement": {"margin": 4.0, "all methods": {"on_each_member's_sign": {"agree": 8, "disagree": 0, "too_close_to_tell": 1}, "on_each_pair's_order": {"agree": 22, "disagree": 4, "too_close_to_tell": 10}}, "PBE0-D3(BJ) against ωB97M-V": {"on_each_member's_sign": {"agree": 9, "disagree": 0}, "on_each_pair's_order": {"agree": 28, "disagree": 0, "too_close_to_tell": 8}, "mean_difference": 2.99, "mean_absolute_difference_as_percent_of_the_mean_size": 7.7, "mean_absolute_difference_in_changes_between_members_as_percent_of_their_mean_size": 18.0}, "r²SCAN-D4 against ωB97M-V": {"on_each_member's_sign": {"agree": 8, "disagree": 0, "too_close_to_tell": 1}, "on_each_pair's_order": {"agree": 27, "disagree": 1, "too_close_to_tell": 8}, "mean_difference": -3.32, "mean_absolute_difference_as_percent_of_the_mean_size": 13.4, "mean_absolute_difference_in_changes_between_members_as_percent_of_their_mean_size": 42.1}, "LC-ωPBE-D3(BJ) against ωB97M-V": {"on_each_member's_sign": {"agree": 9, "disagree": 0}, "on_each_pair's_order": {"agree": 26, "disagree": 0, "too_close_to_tell": 10}, "mean_difference": 6.53, "mean_absolute_difference_as_percent_of_the_mean_size": 16.8, "mean_absolute_difference_in_changes_between_members_as_percent_of_their_mean_size": 22.9}, "ωB97M-V in C-PCM against ωB97M-V": {"on_each_member's_sign": {"agree": 8, "disagree": 0, "too_close_to_tell": 1}, "on_each_pair's_order": {"agree": 26, "disagree": 1, "too_close_to_tell": 9}, "mean_difference": -2.29, "mean_absolute_difference_as_percent_of_the_mean_size": 21.6, "mean_absolute_difference_in_changes_between_members_as_percent_of_their_mean_size": 80.0}}}, {"quantity": "the free energy of the whole reaction with the neutral reagent, between separate molecules with no explicit water at 25 °C, in kJ/mol", "methods_and_checks": ["Each cluster is a free molecule, whose name gives the bond that breaks after a dash, or as atoms 1 and 2 of its SMILES, and one step's rate isn't a film's etch rate. The functionals' values are def2-TZVPD single points by PySCF 2.15.1, in SMD water unless another continuum is named, on B3LYP-D4's structures, which a learned potential proposed, and with B3LYP-D4's vibrations. Any CCSD(T) is Psi4 1.11's DLPNO, with MP2's correction to the basis limit and ωB97M-V's solvation. The separate reactants are the cluster alone, and the etchant with its waters, each at 1 mol/L but for water, which is pure.", "Against eight measured equilibria, ωB97M-V's net reactions are 28 kJ/mol (109%) too favourable for the four in which HF replaces a borate's OH, and 6 (47%) off on average for the rest.", {"for": ["HF"], "about": "Against the NBS tables (Wagman et al., J. Phys. Chem. Ref. Data 11, Suppl. 2, 1982), ωB97M-V in SMD hydrates a lone HF 14 kJ/mol (43%) too weakly, and a water 4 kJ/mol (16%) too strongly, which by itself makes the side with HF too high."}], "members": [{"member": "water", "ωB97M-V": -0.3, "PBE0-D3(BJ)": -1.0, "r²SCAN-D4": -2.5, "LC-ωPBE-D3(BJ)": 1.0, "CCSD(T)": 1.7, "ωB97M-V in C-PCM": 0.9}, {"member": "HF", "ωB97M-V": -10.1, "PBE0-D3(BJ)": -8.7, "r²SCAN-D4": -13.7, "LC-ωPBE-D3(BJ)": -8.3, "CCSD(T)": -4.8, "ωB97M-V in C-PCM": -7.1}, {"member": "HCl", "ωB97M-V": -19.1, "PBE0-D3(BJ)": -23.9, "r²SCAN-D4": -19.7, "LC-ωPBE-D3(BJ)": -16.8, "CCSD(T)": -17.0, "ωB97M-V in C-PCM": -14.3}, {"member": "H₂O₂, keeping its O–O bond", "ωB97M-V": 25.5, "PBE0-D3(BJ)": 26.4, "r²SCAN-D4": 20.7, "LC-ωPBE-D3(BJ)": 29.2, "CCSD(T)": 25.3, "ωB97M-V in C-PCM": 24.9}], "agreement": {"margin": 4.0, "all methods": {"on_each_member's_sign": {"agree": 3, "disagree": 0, "too_close_to_tell": 1}, "on_each_pair's_order": {"agree": 6, "disagree": 0}}, "PBE0-D3(BJ) against ωB97M-V": {"on_each_member's_sign": {"agree": 3, "disagree": 0, "too_close_to_tell": 1}, "on_each_pair's_order": {"agree": 6, "disagree": 0}, "mean_difference": -0.8, "mean_absolute_difference_as_percent_of_the_mean_size": 14.2, "mean_absolute_difference_in_changes_between_members_as_percent_of_their_mean_size": 14.1}, "r²SCAN-D4 against ωB97M-V": {"on_each_member's_sign": {"agree": 3, "disagree": 0, "too_close_to_tell": 1}, "on_each_pair's_order": {"agree": 6, "disagree": 0}, "mean_difference": -2.8, "mean_absolute_difference_as_percent_of_the_mean_size": 20.4, "mean_absolute_difference_in_changes_between_members_as_percent_of_their_mean_size": 9.7}, "LC-ωPBE-D3(BJ) against ωB97M-V": {"on_each_member's_sign": {"agree": 3, "disagree": 0, "too_close_to_tell": 1}, "on_each_pair's_order": {"agree": 6, "disagree": 0}, "mean_difference": 2.27, "mean_absolute_difference_as_percent_of_the_mean_size": 16.5, "mean_absolute_difference_in_changes_between_members_as_percent_of_their_mean_size": 5.4}, "CCSD(T) against ωB97M-V": {"on_each_member's_sign": {"agree": 3, "disagree": 0, "too_close_to_tell": 1}, "on_each_pair's_order": {"agree": 6, "disagree": 0}, "mean_difference": 2.3, "mean_absolute_difference_as_percent_of_the_mean_size": 17.5, "mean_absolute_difference_in_changes_between_members_as_percent_of_their_mean_size": 11.6}, "ωB97M-V in C-PCM against ωB97M-V": {"on_each_member's_sign": {"agree": 3, "disagree": 0, "too_close_to_tell": 1}, "on_each_pair's_order": {"agree": 6, "disagree": 0}, "mean_difference": 2.1, "mean_absolute_difference_as_percent_of_the_mean_size": 17.5, "mean_absolute_difference_in_changes_between_members_as_percent_of_their_mean_size": 12.5}}}]}